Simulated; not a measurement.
{"formula": "NaAg2F3", "space_group": "Pmmn", "property": "refractive index and optical absorption", "method": {"name": "r²SCAN by independent particles, moved to HSE06's gap, without excitons, local fields, phonons or spin–orbit coupling", "program": "dft", "known_error": "In our tests on 54 crystals with direct gaps over 1.2 eV, it missed the refractive index measured below the gap by 3% on average, while Abbe numbers were about a quarter too high, and absorption near the edge was often only half the measured."}, "notes": ["The onsets share the error of HSE06's gap. In our tests on 80 compounds of Cu or Ag, HSE06 missed the measured gap by 0.35 eV on average, and was usually too narrow.", "The remaining notes are on the crystal's structure and ground state.", "r²SCAN puts Cu's and Ag's filled d levels too high, so such a compound's gap is typically 1 to 2 eV too narrow, and can close."], "caution": "Some of these results are doubtful; see the notes after them.", "values": {"refractive_index_at_long_wavelengths": 1.76, "electronic_permittivity": 3.09, "refractive_index_at_589_nm": 1.81, "refractive_index_at_589_nm_by_polarisation": {"along a": 1.8, "along b": 1.79, "along c": 1.82}, "birefringence_at_long_wavelengths": 0.022, "birefringence_at_589_nm": 0.029, "abbe_number": null, "onset_of_direct_absorption_at_1_per_μm_eV": 3.4, "onset_above_band_gap_eV": 1.27, "onset_of_direct_absorption_at_10_per_μm_eV": 4.13, "direct_absorption_at_589_nm_per_μm": 0, "efficiency_of_an_ideal_solar_cell_0.5_μm_thick_by_direct_absorption_percent": 1.4}, "structure": {"origin_choice": 2, "cell": {"a": 3.239, "b": 10.715, "c": 4.731}, "sites": [["Na", "2a", 0.25, 0.25, 0.1863], ["Ag", "4e", 0.25, 0.5746, 0.3106], ["F", "2a", 0.25, 0.25, 0.6855], ["F", "4e", 0.25, 0.6029, 0.8154]], "relaxed_in": "r²SCAN", "starting_structure": "a calculated one from the Alexandria database"}, "ground_state": {"method": "r²SCAN", "program": "dft", "energy_above_hull_meV_per_atom": 10, "magnetic_order": "none"}, "notes_on_the_results": {"notes": ["Every transition is moved up by 1.36 eV, which makes the least direct gap 2.54 eV, as in HSE06. The band gap in HSE06 is 2.14 eV, and without phonons nothing is absorbed between the two.", "The transition across r²SCAN's least direct gap, at Γ, is forbidden or nearly so: its Kane energy 2|p|²/m is under 0.01 eV. The first transition at that point whose mean Kane energy is 1 eV or more lies 2.46 eV higher.", "Direct absorption that is under 1 per μm, but can still matter in a thick piece, begins at the least direct gap of 2.54 eV.", "Some polarisation reaches 1 per μm at 3.31 eV, and at 3.45 eV all of them do, a spread of 0.14 eV. By axis, it is first reached at 3.45 eV along a, 3.42 eV along b and 3.31 eV along c.", "Up to 10 eV, the mean ε₂, smoothed by 0.1 eV, has peaks of 1.7 at 5.5 eV and 1.8 at 6.9 eV.", "The mean index rises by 0.0415 from 656 to 486 nm, for an Abbe number of 19.4, which doesn't count, since the crystal absorbs at or near those wavelengths.", "Sunlight (AM1.5G) offers 11.8 mA/cm² above the band gap of 2.14 eV, of which a film 500 nm thick on a mirror, with no reflection at its front, absorbs 0.9 by direct transitions. With only the radiative loss of a perfect absorber with that gap, a film's efficiency would be 1.4%. With so indirect a gap a real film also absorbs with a phonon's help, as silicon does, and could be far more efficient. That is as uncertain as the absorption near the edge.", "The shift exceeds the gap that it corrects, so the strength of the absorption near the edge is uncertain."]}, "run_times": {"this_property": ["HSE06 single point with band energies (12 atoms, 120 k-points, bands at 6 k-points): 42 s on 16 vCPUs (Intel Xeon).", "r²SCAN single point with independent-particle optics (12 atoms, 216 k-points, 108-point k-mesh for the optics, 104 bands, k·p interpolation between the k-points): 71 s on 4 vCPUs (Intel Xeon).", "r²SCAN single point with independent-particle optics (12 atoms, 216 k-points, 1 k-point for the optics, 16 empty bands): 26 s on 4 vCPUs (Intel Xeon).", "Together these used 18 vCPU-minutes."]}}